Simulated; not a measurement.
{"formula": "Pb10O4(BO3)3I3", "space_group": "Cc", "property": "Bader charges", "method": {"name": "r²SCAN, with Bader's analysis of the density", "program": "our DFT code", "known_error": "In our tests on over 100 crystals, our DFT code's and VASP's mean charges of an element differed by 0.01 e in the median, and by about 0.3 e at most, in perchlorates, where our DFT code's match a calculation with all the electrons."}, "notes": ["Sites are numbered by element in the order of the structure's list, and are given only where an element's atoms differ by 0.05 e or more.", "A Bader charge is not an oxidation state: in a salt it's usually smaller, and in an alloy it also counts how the atoms share the space.", "Our own script averages the atoms' charges, and gives any maximum of the density on a bond between two like atoms of a non-metal or metalloid to those atoms.", "The values leave out spin–orbit coupling.", "The remaining notes are on the crystal's structure and ground state.", "The gap in r²SCAN is typically 20 to 30% too narrow, by our tests.", "With spin–orbit coupling a gap in r²SCAN is usually too narrow, so it needn't be nearer the real one than the gap without."], "caution": "The crystal's structure or ground state is in some doubt; see the notes after the results.", "values": {"mean_charges_e": {"Pb": 1.32, "B": 2.4, "O": -1.42, "I": -0.65}, "charges_of_unlike_sites_e": {"O1": -1.48, "O2": -1.47, "O3": -1.49, "O4": -1.5, "O5": -1.51, "O6": -1.52, "O7": -1.24, "O8": -1.24, "O9": -1.24, "O10": -1.24, "O11": -1.51, "O12": -1.5, "O13": -1.51}, "mean_basin_volumes_Å3": {"Pb": 25.5, "B": 1.7, "O": 15.0, "I": 47.3}}, "structure": {"cell": {"a": 16.91, "b": 9.132, "c": 17.2, "beta": 115.8}, "sites": [["Pb", "4a", 0, 0.0266, 0], ["Pb", "4a", 0.0603, 0.4706, 0.7936], ["Pb", "4a", 0.112, 0.3203, 0.598], ["Pb", "4a", 0.1708, 0.0317, 0.8902], ["Pb", "4a", 0.183, 0.2535, 0.2318], ["Pb", "4a", 0.2559, 0.3537, 0.4518], ["Pb", "4a", 0.2971, 0.3353, 0.829], ["Pb", "4a", 0.3696, 0.2508, 0.0576], ["Pb", "4a", 0.388, 0.0422, 0.4056], ["Pb", "4a", 0.4342, 0.3377, 0.6867], ["B", "4a", 0.0276, 0.2526, 0.3884], ["B", "4a", 0.0812, 0.0854, 0.7088], ["B", "4a", 0.4743, 0.0881, 0.592], ["O", "4a", 0.0159, 0.3611, 0.1768], ["O", "4a", 0.0361, 0.2088, 0.4692], ["O", "4a", 0.0362, 0.1281, 0.6232], ["O", "4a", 0.0733, 0.0568, 0.2333], ["O", "4a", 0.0945, 0.3234, 0.3798], ["O", "4a", 0.1344, 0.182, 0.7697], ["O", "4a", 0.1969, 0.4644, 0.3169], ["O", "4a", 0.2539, 0.1524, 0.3647], ["O", "4a", 0.3045, 0.1418, 0.927], ["O", "4a", 0.3659, 0.442, 0.9638], ["O", "4a", 0.4248, 0.1816, 0.5272], ["O", "4a", 0.4499, 0.2751, 0.8181], ["O", "4a", 0.483, 0.0575, 0.0737], ["I", "4a", 0.1544, 0.353, 0.0073], ["I", "4a", 0.273, 0.048, 0.638], ["I", "4a", 0.3992, 0.35, 0.2862]], "relaxed_in": "r²SCAN", "starting_structure": "a measured one from the Crystallography Open Database"}, "ground_state": {"method": "r²SCAN", "program": "our DFT code", "energy_above_hull_meV_per_atom": 4, "magnetic_order": "none"}, "notes_on_the_results": {"notes": ["The remaining notes are on the crystal's structure and ground state.", "The ground state's band edges weren't searched for again with spin–orbit coupling, so its gap with that may be too wide."]}, "run_times": {"this_property": ["Our DFT code, r²SCAN single point with Bader charges (58 atoms, 32 k-points): 1.8 min on 16 vCPUs (Intel Xeon)."]}}